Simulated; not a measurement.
{"formula": "ZnGa2GeN4", "space_group": "I-42m", "property": "point defect", "of": {"defect": "Al on Zn's site"}, "method": {"name": "r²SCAN supercell at one k-point, searched from several starting structures in PBEsol, corrected for its size, and set against HSE06's band edges", "program": "VASP 6.6.1, with our DFT code for the band edges and the permittivity, and pydefect 0.10.1 for the correction", "known_error": "Twenty donors' levels were 0.15 eV from measured ones on average, but the seven deeper than 0.1 eV were 0.4 off and the worst 1.4; formation energies were 0.5 eV off for Schottky and Frenkel pairs, nearly all in halides, and a like calculation of neutral oxygen vacancies was 0.8 eV off."}, "notes": ["Charges from +1 to −1 were calculated, in a supercell of 80 atoms whose images lie 10.0 Å apart. There, at one mean-value k-point, away from Γ, VASP relaxed nine defect structures with PBEsol, and then, with r²SCAN, the best at each charge that the defect held. A relaxation stops, often at its first step in the second functional, once it is predicted to gain under 4 meV more in the first or 8 meV in the second, and that gain is counted. One that runs out of steps may have up to 50 meV left. The size correction (after Kumagai and Oba) uses a static permittivity of 9.9 to 10.1 by axis.", "The remaining notes are on the crystal's structure and ground state.", "The gap in r²SCAN is typically 20 to 30% too narrow, by our tests."], "caution": "Some of these results are doubtful; see the notes after them.", "values": {"host_band_gap_eV": 2.99, "stable_charges": [1, 0], "transition_levels": [{"charges": "+1/0", "above_valence_band_eV": 2.96, "below_conduction_band_eV": 0.03, "kind": "shallow donor"}], "formation_energy_with_fermi_level_at_valence_band_top_eV": {"+1": -1.69, "0": 1.27}, "formation_energy_with_fermi_level_in_mid_gap_eV": -0.2, "growth_for_these_energies": {"chemical_potentials_from_elements_at_0_K_eV": {"Al": -2.59, "Zn": 0.0}, "in_equilibrium_with": ["the phases into which the crystal would decompose, in its place", "elemental Ge", "elemental Zn", "solid ZnGeN₂ from the Materials Project", "solid AlN from the Materials Project"]}}, "structure": {"cell": {"a": 4.524, "c": 8.867}, "sites": [["Zn", "2a", 0, 0, 0], ["Ga", "4d", 0, 0.5, 0.25], ["Ge", "2b", 0, 0, 0.5], ["N", "8i", 0.234, 0.234, 0.3748]], "relaxed_in": "r²SCAN", "starting_structure": "a calculated one from the Alexandria database"}, "ground_state": {"method": "r²SCAN", "program": "our DFT code", "energy_above_hull_meV_per_atom": 6, "magnetic_order": "none"}, "notes_on_the_results": {"notes": ["Aligned by the mean electrostatic potential, HSE06's valence-band top lies 0.61 eV below r²SCAN's, and its conduction-band bottom 0.28 eV above r²SCAN's, whose gap is 2.11 eV with the supercell's settings. Unless it is said below, a deep level stays put while those edges move, so its depth changes by that edge's shift.", "The level (+1/0) is shallow: no deeper state of its electron was found by a search that began in PBEsol, and a hydrogen-like model with a calculated band mass of 0.19 free-electron masses binds it by roughly 0.026 eV.", "At a charge of +1, it has 4 N at 1.92 Å, where Zn had 4 N at 2.03 Å.", "By these energies the crystal can't form from N₂ at 1000 K and 1 bar (−1.03 eV for N), so, of the growths that its competing phases allow, the one that needs the least of that gas is taken, whether or not it is the best. These energies put the crystal 6 meV per atom above its competing phases of other formulas, which is within the functional's error, so it is taken as level with them, which narrows the chemical potentials' range or fixes them.", "At a charge of −1 the extra electrons spread widely from each of the search's usual starting structures that settled in PBEsol, whose conduction band lies too low. So three distorted starting structures were relaxed again at a k-point where that band lies 1.04 eV higher. None gave a settled structure with those electrons localised in the gap. A DX centre isn't ruled out.", "With the Fermi level less than 1.69 eV above the valence-band top its energy is below zero, so it would form until it had pushed the Fermi level back.", "Only the nearest neighbours are listed, so longer bonds may be left out. HSE06 often makes so wide a gap too narrow, by a few tenths of an eV or, in the widest, by over 2 eV, so levels may lie further from one edge or both than is given, and one just inside the true gap may be missed. The edges' error also passes into the formation energies of charged states, and of those with a shallow or localised carrier."]}, "run_times": {"this_property": ["Our DFT code, r²SCAN single point (8 atoms, 5×5×5 k-mesh): 7 s on 4 vCPUs (AMD EPYC).", "Our DFT code, HSE06 single point (8 atoms, 5×5×5 k-mesh): 13 s on 16 vCPUs (AMD EPYC).", "Our DFT code, r²SCAN single point with band energies (8 atoms, 245 k-points, bands at 4 k-points): 8 s on 4 vCPUs (AMD EPYC).", "Our DFT code, r²SCAN DFPT Γ-point phonons, permittivity and Born charges with their ground state (8 atoms, 147 k-points, further k-points of its own for the field's response): 83 s on 4 vCPUs (Intel Xeon Platinum 8488C).", "pydefect, finite-size charge corrections, 8 runs: 2 to 3 s each on 4 vCPUs (Intel Xeon), summing to 19 s.", "Its runs, timed or not, include those on the perfect crystal, and any on an element, but not those behind its hull of competing phases."]}}